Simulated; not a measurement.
{"formula": "SrAuF6", "space_group": "P-1", "property": "lattice thermal conductivity", "of": {"temperature_K": 600}, "method": {"name": "the phonons' Boltzmann equation with three-phonon, four-phonon and isotope scattering but none by spins, and wave-like tunnelling between branches, on forces from r²SCAN", "program": "The DFT code, phono3py 4.13 and FourPhonon 1.3, with our own scripts for the force constants", "known_error": "In our tests near 300 K, some in PBEsol, crystals that were too anharmonic for this method or had imaginary modes came out at 0.3 to 4 times the measured value."}, "notes": ["The crystal is taken as perfectly ordered, and any mixing of its elements on one kind of site, as in a solid solution, would usually lower the conductivity, and greatly if their masses differ widely.", "The forces are those of the antiferromagnetic state that was calculated, at 0 K. Heat that the spins carry is left out, and so is their scattering of phonons. That scattering would lower the lattice's part, above all where the spins are disordered. In our test at 300 K, MnF₂, MnO and MnTe, and NiO and Fe₂O₃ with a U, came out at 0.7 to 1.4 times their measured conductivities, but Cr₂O₃ at 3.4 times.", "An element's sites are numbered in the order in which the structure lists them.", "Wavevectors q are in the reciprocal axes of the conventional cell.", "The values leave out spin–orbit coupling.", "The remaining notes are on the crystal's structure and ground state.", "r²SCAN can choose the wrong magnetic order, or give one to a crystal that really has none."], "caution": "Some of these results are doubtful; see the notes after them.", "structure": {"cell": {"a": 4.472, "b": 4.907, "c": 6.113, "alpha": 99.79, "beta": 126.64, "gamma": 83.08}, "sites": [["Sr", "1a", 0, 0, 0], ["Au", "1g", 0, 0.5, 0.5], ["F", "2i", 0.1182, 0.5643, 0.2559], ["F", "2i", 0.2822, 0.1548, 0.5415], ["F", "2i", 0.4178, 0.7561, 0.8646]], "relaxed_in": "r²SCAN", "starting_structure": "a calculated one from the Open Quantum Materials Database"}, "values": {"conductivity_W_per_m_K": null}, "ground_state": {"method": "r²SCAN", "program": "dft", "energy_above_hull_meV_per_atom": 26, "magnetic_order": "antiferromagnetic"}, "notes_on_the_results": {"notes": ["Those differ slightly, which adds to the error of any difference between the runs, and can by itself fail a check.", "The conductivity isn't settled, since at 600 K the calculated widths of its phonons are on average 11.4% of their frequencies, and we trust this perturbation theory only up to 8%. The fitted force constants give no imaginary phonon.", "The solution itself came to 1.01 W/(m K), as a mean over directions. That and the figures below may be far off, and count as no values. In our tests, crystals that were too anharmonic mostly came out at 0.4 to 0.9 times their measured conductivities, but CuI at 4 times. The force constants were fitted to the forces in 86 randomly displaced supercells, with Born charges found by perturbation theory with PBEsol+U, on the crystal as relaxed in that, with a U of 2.5 eV on Au.", "By direction, the solution came to 1.14 W/(m K) along a, 0.95 along b and 1.09 along c, and its principal values are 0.71, 1.03 and 1.30. The lowest lies 42° from the normal to a and b.", "The heat capacity is 3.00 MJ/(m³ K). In displacements as large as classical thermal motion's, the cubic forces are 27% of the harmonic ones. The strongest bonds set that figure, which says little of a loosely held atom. Over all the modes, most of which carry little heat, the phonons' widths are on average 11.4% of their frequencies. Four-phonon collisions make 23% of the scattering of those that carry the heat.", "Half of the heat is carried by phonons below 59 cm⁻¹, and nine tenths below 385, in a spectrum that reaches 623 and whose widest gap runs from 489 to 545. Half is carried by free paths of over 1.8 nm, in modes that hold 2.6% of the heat capacity. Half is carried by phonons that are faster than 2.0 km/s, and half by those that live longer than 0.98 ps. These medians follow whichever modes still carry the heat, so more scattering can raise them.", "By frequency, in steps of 100 cm⁻¹ from zero, the shares of the heat are 69, 8, 8, 7, 2 and 5%, with 1% above 600. By branch, counted from the lowest at each wavevector, the first 6 carry 16, 24, 23, 4, 2 and 1%, and the other 18 together 29%.", "These are the 8 modes with the largest shares of the heat on this mesh of 1,331 wavevectors, each with its number of equivalent wavevectors, its frequency, speed and lifetime, and their joint share: branch 3 at q = (1/11, 0, −1/11), ×2, 28 cm⁻¹, 4.0 km/s, 7.6 ps, 2.2%; branch 3 at q = (0, 0, 1/11), ×2, 21 cm⁻¹, 4.0 km/s, 8.1 ps, 2.0%; branch 3 at q = (0, 1/11, 0), ×2, 22 cm⁻¹, 3.8 km/s, 6.0 ps, 1.4%; branch 2 at q = (1/11, 0, −1/11), ×2, 20 cm⁻¹, 2.8 km/s, 8.8 ps, 1.3%; branch 2 at q = (0, 1/11, 0), ×2, 15 cm⁻¹, 2.6 km/s, 12 ps, 1.3%; branch 3 at q = (1/11, 1/11, −1/11), ×2, 34 cm⁻¹, 3.9 km/s, 3.5 ps, 0.9%; branch 1 at q = (0, 0, 1/11), ×2, 12 cm⁻¹, 2.2 km/s, 10 ps, 0.8%; branch 3 at q = (1/11, 0, 0), ×2, 31 cm⁻¹, 3.9 km/s, 3.2 ps, 0.8%. The modes nearest Γ also stand for the longer waves that the mesh misses, so their shares, and those of the lowest frequencies, depend on the mesh. The four-phonon rates are sampled at random, so the lifetime and share of a mode that is scattered mostly that way can be far off.", "It would be 25% higher without four-phonon scattering, the same with one isotope of each element, and 1% lower by relaxation times, which treat every collision as resisting the flow. Tunnelling between modes gives 37% of it, or 0.37 W/(m K), which is left out of the shares of the heat above. Our own correction for the longest sound waves, which phono3py's mesh samples poorly, gives 5% of the conductivity. In grains of 100 nm, whose walls scatter every phonon, it is 0.98 W/(m K), or 97% as much. That includes 0.37 W/(m K) of tunnelling, which was calculated again with the walls' scattering added to the modes' widths. Of the heat in those grains, tunnelling aside, half is carried below 61 cm⁻¹ and nine tenths below 389, and the lowest three branches carry 61%. With tunnelling, the conductivity within such a grain is 1.10 W/(m K) along a, 0.92 along b and 1.05 along c. Tunnelling isn't calculated again for the mean values without four-phonon scattering and with one isotope of each element, but is held at 0.37 W/(m K).", "By the fitted force constants, the lowest optical mode at Γ is 82 cm⁻¹, with 76% of its kinetic energy on Sr and 17% on Au; and the lowest mode of the waves that double the cell, at q = (1/2, 0, 0), is 48 cm⁻¹, moving the atoms mostly along c, with 59% of its kinetic energy on Au, 25% on F (10% on F1) and 16% on Sr. A mode can be low because its atoms are heavy, so these shares needn't show which atom is held most loosely.", "At 600 K its phonons are strongly damped. Heat then also shifts their frequencies, which is left out, and can change the value by a third or more.", "A separate calculation of its harmonic spectrum, by frozen waves, found no imaginary mode at its own wavevectors.", "The remaining notes are on the crystal's structure and ground state.", "The crystal's relaxation moved far from the starting structure.", "Without a U, the gap in r²SCAN of a compound with moments on an open d shell can be several times too narrow."]}, "run_times": {"this_property": ["Drawing of randomly displaced supercells: 2 s on 4 vCPUs (AMD EPYC).", "r²SCAN single point, 88 runs (spin-polarised): from 13 s (64 atoms, 2×2×2 k-mesh) to 59 s (80 atoms, 12 k-points) on 16 vCPUs (AMD EPYC), summing to 43 min.", "r²SCAN single point, 2 runs (80 atoms, spin-polarised): 2.3 min (8 k-points) and 2.3 min (2×2×2 k-mesh) on 16 vCPUs (AMD EPYC).", "PBEsol+U single point, 4 runs (16 atoms, spin-polarised): from 7 s (24 k-points, light settings) to 11 s (40 k-points) on 4 vCPUs (AMD EPYC), summing to 37 s.", "PBEsol+U single point, 2 runs (16 atoms, spin-polarised): 19 s (168 k-points) and 25 s (192 k-points) on 16 vCPUs (AMD EPYC).", "PBEsol+U search for the lowest filling of the orbitals, 2 runs (16 atoms, spin-polarised, light settings): 4 s (18 k-points) and 6 s (12 k-points) on 4 vCPUs (AMD EPYC).", "PBEsol+U relaxation, 2 runs (16 atoms, spin-polarised): 15 s (100 k-points, 2 steps) and 40 s (96 k-points, 14 steps) on 16 vCPUs (AMD EPYC).", "PBEsol+U single point with band energies, 3 runs (16 atoms, 168 k-points, spin-polarised): from 20 s (bands at 15 k-points) to 39 s (bands at 320 k-points) on 16 vCPUs (AMD EPYC), summing to 87 s.", "PBEsol+U DFPT permittivity and Born charges with their ground state (16 atoms, 105 k-points, further k-points of its own for the field's response, spin-polarised): 2.2 min on 16 vCPUs (AMD EPYC).", "phono3py and FourPhonon, phonon Boltzmann transport with three-phonon scattering and randomly sampled four-phonon processes, after a fit of force constants to given forces (8 atoms, 1,331 three-phonon q-points): 8.8 min on 16 vCPUs (Intel Xeon).", "Together these used 16 vCPU-hours."]}}